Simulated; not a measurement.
{"series": "The asymmetric 90.0° tilt boundary about [110], (-1 1 0)/(0 0 -1) in cubic conductors", "what_changes": "the conductor", "about": "These values are gathered from the members' own records, and the series may have further members that aren't given here. A pair of members is compared in the methods that have both. The methods disagree on it if two put it in opposite orders, each by more than any stated margin, and it's otherwise too close to tell if one is within that margin. Signs are counted likewise. A percentage is null where the mean size is within the margin. Agreement between methods doesn't show that they're right.", "quantities": [{"quantity": "the specific resistance at 300 K, in fΩ m²", "methods_and_checks": [{"for": ["Cu (fcc)", "Mo (bcc)"], "about": "Plane-wave DFT, of one flat boundary in a small repeat, which r²SCAN relaxed from learned potentials' proposals. A resistance is from the Landauer transmission, and leaves out the perfect crystals' ballistic one. This method missed its lab check. As a share of what measured polycrystals show for each boundary crossed, which is itself uncertain by up to twofold, the median resistance of three to five clean general boundaries was about 110% in Al, 30% in Cu and 30% in Ni. Against less certain measurements it was about 110% in Ag, 50% in Au and 90% in Mo. In Zn the search gave too few boundaries to compare. Earlier studies by this method missed too, as real boundaries in bulk metals resisted more than the calculated ones. These energies haven't been compared with measurements."}, {"for": ["NiAl (CsCl type)", "RuAl (CsCl type)"], "about": "Plane-wave DFT, of one flat boundary in a small repeat, which r²SCAN relaxed from learned potentials' proposals. A resistance is from the Landauer transmission, and leaves out the perfect crystals' ballistic one. We found no usable measurement of the resistance of a boundary or fault in such a compound. On elemental metals' clean boundaries this method missed its lab check, as in earlier studies, since real polycrystals resisted up to several times as much. These energies haven't been compared with measurements."}], "members": [{"member": "Cu (fcc)", "note": "Atoms in the middle between the two boundaries lie up to 0.2 Å from the crystal's sites, so the junction is strained where it meets the perfect crystals, and a longer cell may give other values.", "r²SCAN": 0.169, "PBEsol": 0.168, "LAK": 0.173}, {"member": "Mo (bcc)", "r²SCAN": 1.18, "PBEsol": 1.1, "LAK": 1.29}, {"member": "NiAl (CsCl type)", "note": "In r²SCAN another form, within 0.01 J/m² of this one, resists 15% more.", "r²SCAN": 0.764, "PBEsol": 0.733, "LAK": 0.804}, {"member": "RuAl (CsCl type)", "note": "Moments lower the cell by 0.10 eV in r²SCAN (with up to 0.7 μB). Not every method gains by them, so they may be a functional's error. The energy takes that state, unrelaxed, but the structure and the resistance are those of the higher state without spin.", "r²SCAN": 1.93, "PBEsol": 1.87, "LAK": 2.0}], "agreement": {"margin": 0.06, "all methods": {"on_each_member's_sign": {"agree": 4, "disagree": 0}, "on_each_pair's_order": {"agree": 6, "disagree": 0}}, "PBEsol against r²SCAN": {"on_each_member's_sign": {"agree": 4, "disagree": 0}, "on_each_pair's_order": {"agree": 6, "disagree": 0}, "mean_difference": -0.043, "mean_absolute_difference_as_percent_of_the_mean_size": 4.3, "mean_absolute_difference_in_changes_between_members_as_percent_of_their_mean_size": 4.7}, "LAK against r²SCAN": {"on_each_member's_sign": {"agree": 4, "disagree": 0}, "on_each_pair's_order": {"agree": 6, "disagree": 0}, "mean_difference": 0.056, "mean_absolute_difference_as_percent_of_the_mean_size": 5.5, "mean_absolute_difference_in_changes_between_members_as_percent_of_their_mean_size": 6.1}}}, {"quantity": "the energy, in J/m²", "methods_and_checks": [{"for": ["Cu (fcc)", "Mo (bcc)"], "about": "Plane-wave DFT, of one flat boundary in a small repeat, which r²SCAN relaxed from learned potentials' proposals. A resistance is from the Landauer transmission, and leaves out the perfect crystals' ballistic one. This method missed its lab check. As a share of what measured polycrystals show for each boundary crossed, which is itself uncertain by up to twofold, the median resistance of three to five clean general boundaries was about 110% in Al, 30% in Cu and 30% in Ni. Against less certain measurements it was about 110% in Ag, 50% in Au and 90% in Mo. In Zn the search gave too few boundaries to compare. Earlier studies by this method missed too, as real boundaries in bulk metals resisted more than the calculated ones. These energies haven't been compared with measurements."}, {"for": ["NiAl (CsCl type)", "RuAl (CsCl type)"], "about": "Plane-wave DFT, of one flat boundary in a small repeat, which r²SCAN relaxed from learned potentials' proposals. A resistance is from the Landauer transmission, and leaves out the perfect crystals' ballistic one. We found no usable measurement of the resistance of a boundary or fault in such a compound. On elemental metals' clean boundaries this method missed its lab check, as in earlier studies, since real polycrystals resisted up to several times as much. These energies haven't been compared with measurements."}], "members": [{"member": "Cu (fcc)", "note": "Atoms in the middle between the two boundaries lie up to 0.2 Å from the crystal's sites, so the junction is strained where it meets the perfect crystals, and a longer cell may give other values.", "r²SCAN": 0.67, "PBEsol": 0.7, "RPBE": 0.55}, {"member": "Mo (bcc)", "r²SCAN": 1.8, "PBEsol": 1.75, "RPBE": 1.6}, {"member": "NiAl (CsCl type)", "note": "In r²SCAN another form, within 0.01 J/m² of this one, resists 15% more.", "r²SCAN": 1.27, "PBEsol": 1.18, "RPBE": 1.05}, {"member": "RuAl (CsCl type)", "note": "Moments lower the cell by 0.10 eV in r²SCAN (with up to 0.7 μB). Not every method gains by them, so they may be a functional's error. The energy takes that state, unrelaxed, but the structure and the resistance are those of the higher state without spin.", "r²SCAN": 1.55, "PBEsol": 1.57, "RPBE": 1.41}], "agreement": {"margin": 0.03, "all methods": {"on_each_member's_sign": {"agree": 4, "disagree": 0}, "on_each_pair's_order": {"agree": 6, "disagree": 0}}, "PBEsol against r²SCAN": {"on_each_member's_sign": {"agree": 4, "disagree": 0}, "on_each_pair's_order": {"agree": 6, "disagree": 0}, "mean_difference": -0.0225, "mean_absolute_difference_as_percent_of_the_mean_size": 3.6, "mean_absolute_difference_in_changes_between_members_as_percent_of_their_mean_size": 11.7}, "RPBE against r²SCAN": {"on_each_member's_sign": {"agree": 4, "disagree": 0}, "on_each_pair's_order": {"agree": 6, "disagree": 0}, "mean_difference": -0.17, "mean_absolute_difference_as_percent_of_the_mean_size": 12.9, "mean_absolute_difference_in_changes_between_members_as_percent_of_their_mean_size": 9.8}}}]}